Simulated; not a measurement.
{"formula": "NaSn2SbBr8", "space_group": "P2/m", "property": "effective masses", "method": {"name": "r²SCAN+rVV10 without spin–orbit coupling or phonons, as the bare bands' conductivity masses, averaged over each edge's carriers at 300 K", "program": "The DFT code and BoltzTraP2 26.3.1", "known_error": "In our tests against HSE06 with spin–orbit coupling, r²SCAN's mean masses were 8% off for the electrons of 12 semiconductors and 13% off for the holes of nine, which were mostly too light."}, "notes": ["A carrier's mass is the harmonic mean over directions.", "The distance to the next band is the least at one k-point, among the states within 0.1 eV of the edge.", "Spin–orbit coupling on its heavy atoms can change the masses markedly.", "Coordinates of k are in the reciprocal axes of the conventional cell.", "The remaining notes are on the crystal's structure and ground state.", "The gap of a halide in r²SCAN+rVV10 is typically 25 to 35% too narrow, by our tests.", "With spin–orbit coupling a gap in r²SCAN+rVV10 is usually too narrow, so it needn't be nearer the real one than the gap without."], "structure": {"cell": {"a": 6.662, "b": 8.427, "c": 7.078, "beta": 91.3}, "sites": [["Na", "1a", 0, 0, 0], ["Sn", "2l", 0.5, 0.2473, 0.5], ["Sb", "1b", 0, 0.5, 0], ["Br", "2m", 0.2583, 0, 0.6504], ["Br", "2n", 0.2246, 0.5, 0.6707], ["Br", "4o", 0.2478, 0.2572, 0.1478]], "relaxed_in": "r²SCAN+rVV10", "starting_structure": "a calculated one from the Alexandria database"}, "values": {"electron_mass_mₑ": 0.55, "electron_masses_by_direction_mₑ": {"at 3° from [101]": 0.21, "at 7° from [10−1]": 2.7, "along b": 5.0}, "electron_density_of_states_mass_mₑ": 1.6, "effective_density_of_conduction_states_at_300_K_per_cm3": 5e+19, "conduction_bottom_at": "zone-boundary point k = (0.5, 0.5, 0)", "distance_to_the_next_conduction_band_eV": 0.03, "hole_mass_mₑ": 0.56, "hole_masses_by_direction_mₑ": {"at 8° from [10−1]": 0.37, "along b": 0.7, "at 12° from [101]": 0.81}, "hole_density_of_states_mass_mₑ": 0.57, "effective_density_of_valence_states_at_300_K_per_cm3": 1.1e+19, "valence_top_at": "zone-boundary point k = (0, 0.5, 0)", "distance_to_the_next_valence_band_eV": 0.79}, "ground_state": {"method": "r²SCAN+rVV10", "program": "dft", "energy_above_hull_meV_per_atom": 42, "magnetic_order": "none"}, "run_times": {"this_property": ["r²SCAN+rVV10 single point with band energies, 6 runs (12 atoms, 24 k-points): from 8 s (bands at 52 k-points) to 22 s (bands at 320 k-points) on 16 vCPUs (Intel Xeon), summing to 88 s.", "BoltzTraP2, band interpolation and Boltzmann transport (12 atoms, 4 bands, 821 irreducible k-points): 19 s on 4 vCPUs (AMD EPYC).", "Together these used 25 vCPU-minutes."]}}